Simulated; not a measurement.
{"formula": "Ag3Ga3SiSe8", "space_group": "P-4", "property": "Seebeck coefficient against doping and temperature", "of": {"carriers": "holes"}, "method": {"name": "Boltzmann equation at a constant relaxation time, on HSE06's bands with spin–orbit coupling, as our own script fitted them to its levels and r²SCAN's", "program": "The DFT code and BoltzTraP2 26.3.1", "known_error": "In our only tests with gaps over 1 eV in r²SCAN, on three oxides and TiCoSb, whose gaps reach 2.2 eV, it fell short of all 14 measured coefficients, typically by a third. Our checks add no k-points between the lines that a note describes, so a value can occasionally be off by several times what they show, above all where many bands cross near an edge, as in a supercell."}, "notes": ["Each mass is that of one parabolic band with as many holes and the same conductivity or Seebeck coefficient.", "The values without an axis are for grains of all orientations side by side.", "While one sign of carrier conducts, the coefficient depends on how the relaxation time changes with energy, and not on its length. The second set of values has scattering in proportion to the density of states, which in doped crystals missed measurements by more, nearly always falling short, and sometimes had the wrong sign.", "The highest power factor is sought among the dopings of 10¹⁷ to 10²¹ per cm³ that give the coefficient the carriers' own sign, and leave the Fermi level within 0.5 eV of the gap.", "Doping only moves the Fermi level in the static crystal's bands, which is crude at 10²¹ per cm³. Phonon drag and polarons are left out, and whether the crystal can be so doped or so heated isn't calculated.", "The remaining notes are on the crystal's structure and ground state.", "r²SCAN+rVV10 puts Cu's and Ag's filled d levels too high, so such a compound's gap is typically 0.6 to 1.1 eV too narrow, and can close."], "structure": {"cell": {"a": 5.967, "c": 10.415}, "sites": [["Ag", "1a", 0, 0, 0], ["Ag", "2g", 0, 0.5, 0.2648], ["Ga", "1c", 0.5, 0.5, 0], ["Ga", "2g", 0, 0.5, 0.7375], ["Si", "1b", 0, 0, 0.5], ["Se", "4h", 0.2226, 0.2548, 0.6032], ["Se", "4h", 0.2504, 0.7192, 0.8683]], "relaxed_in": "r²SCAN+rVV10", "starting_structure": "a guess, made by putting other elements into another crystal's structure, and relaxing or resizing it with learned potentials"}, "values": {"net_doping_per_cm3": [1e+18, 1e+19, 1e+20, 1e+21], "seebeck_coefficient_microvolt_per_K": {"300 K": [589, 393, 211, 61], "600 K": [681, 483, 287, 105], "900 K": [723, 525, 327, 136]}, "seebeck_coefficient_with_scattering_by_density_of_states_microvolt_per_K": {"300 K": [468, 275, 119, 25], "600 K": [601, 403, 215, 62], "900 K": [663, 465, 270, 92]}, "seebeck_coefficient_by_axis_microvolt_per_K": {"a": {"300 K": [597, 400, 214, 62], "600 K": [683, 485, 289, 106], "900 K": [725, 526, 329, 137]}, "c": {"300 K": [570, 376, 203, 58], "600 K": [675, 477, 282, 102], "900 K": [719, 521, 323, 132]}}, "conductivity_over_relaxation_time_1e18_per_ohm_m_s": {"300 K": [0.027, 0.27, 2.5, 19], "600 K": [0.021, 0.2, 2.0, 16], "900 K": [0.016, 0.16, 1.6, 13]}, "conductivity_over_relaxation_time_by_axis_1e18_per_ohm_m_s": {"a": {"300 K": [0.029, 0.29, 2.8, 21], "600 K": [0.022, 0.22, 2.2, 17], "900 K": [0.018, 0.18, 1.7, 14]}, "c": {"300 K": [0.024, 0.24, 2.1, 15], "600 K": [0.017, 0.17, 1.6, 12], "900 K": [0.013, 0.13, 1.2, 10]}}, "fermi_level_below_the_valence_band_top_eV": {"300 K": [-0.1, -0.04, 0.03, 0.15], "600 K": [-0.28, -0.16, -0.04, 0.13], "900 K": [-0.48, -0.3, -0.12, 0.09]}, "conductivity_mass_in_electron_masses": {"300 K": [1.0, 1.0, 1.1, 1.5], "600 K": [1.4, 1.4, 1.4, 1.8], "900 K": [1.8, 1.8, 1.8, 2.2]}, "seebeck_mass_in_electron_masses": {"300 K": [2.1, 2.1, 2.3, 2.1], "600 K": [2.1, 2.1, 2.1, 1.9], "900 K": [2.0, 2.0, 2.0, 1.8]}, "highest_power_factor_over_relaxation_time_1e10_W_per_m_K2_s": {"300 K": 12, "600 K": 22, "900 K": 26}, "doping_at_that_power_factor_per_cm3": {"300 K": 2e+20, "600 K": 4e+20, "900 K": 5e+20}, "seebeck_coefficient_at_that_power_factor_microvolt_per_K": {"300 K": 155, "600 K": 174, "900 K": 186}, "gap_of_these_bands_eV": 2.02}, "ground_state": {"method": "r²SCAN+rVV10", "program": "dft", "energy_above_hull_meV_per_atom": 3, "magnetic_order": "none"}, "notes_on_the_results": {"notes": ["The bands are r²SCAN's, corrected by a fit to HSE06's own levels at 36 k-points. Near the edges the fit misses a point that is left out of it by about 3 meV, on average.", "The bands have a gap of 2.02 eV, against a gap of 1.48 eV in r²SCAN with spin–orbit coupling.", "Within 0.3 eV of their top, the valence bands have maxima at Γ (one valley), at a point near k = (0.17, 0.18, 0.5) (4 valleys, in one spin–orbit branch, 0.09 eV lower), at Γ (one valley, 0.13 eV lower) and at X (2 valleys, in one spin–orbit branch, 0.18 eV lower). Here k is in the reciprocal axes of the conventional cell. Valleys with a barrier of under 15 meV between them count as one. Where the coupling parts the spins, a valley that is named for a point may lie beside it. Where two bands cross, the interpolation can make the crossing look like a valley.", "The sums count the calculated bands' states within 1.2 eV of the band edges, with BoltzTraP2's limit on the Fermi function's argument (fd._FD_XMAX) set to 60. For the second set, our script finds the mean squared velocity at each energy in bins of 0.005 meV, on up to eight randomly shifted k-meshes.", "BoltzTraP2 interpolated the bands from 867 k-points that symmetry leaves distinct, and misses further points near the edges by about 1 meV. The crystal's lattice planes lie up to 10.4 Å apart, so each k-point near a band edge was put on a line of 16 across the zone, at right angles to those planes. As a check, the sums were repeated with lines of half as many, and with a Fourier series that is smoother from one line to the next, each time with other random shifts. That changes the given tables of Seebeck coefficients and conductivities by 1% or less, with a coefficient's size taken as at least 86 μV/K and at most 500."]}, "run_times": {"this_property": ["r²SCAN single point, 2 runs (15 atoms): 15 s (36 k-points) and 30 s (100 k-points) on 4 vCPUs (AMD EPYC).", "r²SCAN single point with band energies (15 atoms, 36 k-points, bands at 49 k-points): 17 s on 16 vCPUs (AMD EPYC).", "r²SCAN single point with band energies, 2 runs (15 atoms, 36 k-points): 24 s (bands at 10 k-points) and 25 s (bands at 13 k-points) on 4 vCPUs (AMD EPYC).", "r²SCAN+SOC single point with band energies, 10 runs (15 atoms, 36 k-points): from 10 s (bands at 4 k-points) to 2.2 min (bands at 59 k-points) on 16 vCPUs, summing to 12 min.", "Gaussian-process model of a hybrid's correction to the bands, 3 runs: 2 to 3 s each on 4 vCPUs (Intel Xeon), summing to 7 s.", "HSE06+SOC single point with band energies, 5 runs (15 atoms, 18 k-points, bands at 6 k-points, light settings): 2.6 to 4.8 min each on 32 vCPUs (Intel Xeon), summing to 18 min.", "r²SCAN+SOC single point with band energies, 9 runs (15 atoms, 36 k-points, bands at 64 k-points): 1.9 to 3.2 min each on 16 vCPUs (Intel Xeon), summing to 23 min.", "BoltzTraP2, band interpolation and Boltzmann transport, 3 runs (15 atoms, 24 bands): from 32 s to 42 s (both of those: 867 irreducible k-points) on 4 vCPUs (AMD EPYC), summing to 1.8 min.", "BoltzTraP2, band interpolation and search for valleys (15 atoms, 24 bands, 297 irreducible k-points): 8 s on 4 vCPUs (AMD EPYC).", "Together these used 19 vCPU-hours."]}}